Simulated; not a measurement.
{"formula": "PbCuAsS3", "space_group": "Pmn2_1", "property": "an insulator's gap by self-consistent GW, with excitons in the screening", "method": {"name": "QSGW with the vertex, starting from the crystal as relaxed in r²SCAN", "program": "Our DFT code; VASP 6.6.1", "in_general": "Quasiparticle self-consistent GW, with a vertex that adds the attraction between electrons and holes to its screening, and so removes most of plain QSGW's excess. A like method missed measured gaps by 0.3 eV on average over 101 crystals (Großmann and colleagues, 2025). Spin–orbit coupling and phonons, which both narrow gaps, are left out. Our DFT code calculates the first step and VASP the further cycles. Our own scripts extrapolate the first step in plane waves and k-points, add the cycles' change, corrected for their coarse mesh, and interpolate onto denser bands."}, "values": {"band_gap_by_QSGW_with_the_vertex_in_eV": null, "least_direct_gap_by_QSGW_with_the_vertex_in_eV": null}, "structure": {"cell": {"a": 7.615, "b": 8.148, "c": 8.954}, "sites": [["Pb", "2a", 0, 0.0485, 0], ["Pb", "2a", 0, 0.419, 0.308], ["Cu", "4b", 0.239, 0.226, 0.7304], ["As", "2a", 0, -0.0002, 0.4667], ["As", "2a", 0, 0.5671, 0.8814], ["S", "2a", 0, 0.2472, 0.5828], ["S", "2a", 0, 0.7177, 0.1], ["S", "4b", 0.2249, 0.0467, 0.3039], ["S", "4b", 0.2279, 0.3953, 0.9373]], "relaxed_in": "r²SCAN", "starting_structure": "a measured one from the Crystallography Open Database"}, "notes_on_the_results": {"notes": ["QSGW with the vertex: no result. GW on this cell needed more memory than we give it."]}, "run_times": {"this_calculation": ["Our DFT code, G₀W₀@HSE06 quasiparticle energies with their ground state, 2 runs (24 atoms, 1,394 bands, 100 eV screening cutoff): 42 min (4 k-points) and 4.0 h (8 k-points) on 16 vCPUs (AMD EPYC).", "Our DFT code, G₀W₀@r²SCAN quasiparticle energies with their ground state, 2 runs (24 atoms, 1 k-point): 2.7 min (1,394 bands, 100 eV screening cutoff) and 18 min (1,505 bands, 105 eV screening cutoff) on 4 vCPUs (Intel Xeon).", "Our DFT code, G₀W₀@r²SCAN quasiparticle energies with their ground state (24 atoms, 1 k-point, 2,822 bands, 165 eV screening cutoff): 2.6 min on 16 vCPUs (AMD EPYC).", "Our DFT code, G₀W₀@r²SCAN quasiparticle energies with their ground state (24 atoms, 1 k-point, 5,437 bands, 260 eV screening cutoff): 7.6 min on 60 vCPUs (AMD EPYC).", "Our DFT code, r²SCAN single point with band energies (24 atoms, 3×3×3 k-mesh, bands at 1 k-point): 27 s on 4 vCPUs (AMD EPYC)."]}}